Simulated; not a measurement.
{"material": "amorphous As₃₈Ge₃₂Te₃₀", "family": "selector and phase-change alloys", "design": {"base": "As", "second": "Ge", "second_percent": 32, "third": "Te", "third_percent": 30, "fourth": null, "fourth_percent": 0}, "nominal_atomic_percent": {"As": 38.0, "Ge": 32.0, "Te": 30.0}, "method": "One cell of this glass, which learned potentials quenched from the melt and DFT then relaxed. One cell's values scatter about the glass's. The melts were cooled under a load, which was chosen to bring six trial glasses near their measured densities. So fast a quench leaves more disorder than a real glass has, and the composition may really crystallise or unmix. VASP then calculated the cells in r²SCAN+rVV10 at one k-point, without spin. A learned potential proposes how the ions follow a strain or a field, and directions in which it slides are pinned. That can leave one cell's modulus a fifth too high. The moduli are Voigt's averages, an upper bound. Neighbours are counted within 0.4 Å of the sum of their covalent radii but not across four-membered rings, and their means are over the atoms. The mean bond length averages each kind of bond's median. The formation energy is from the elements' crystals and molecules, with no correction. The electrons' responses are plain r²SCAN's. The spectrum is of independent electrons on a finer mesh, with the empty bands raised by HSE06's shift. Tauc's line is fitted where α is 100,000 to 400,000 per cm. The index is at 1550 nm, from that spectrum alone. The index leaves out the defects' absorption, below the Tauc gap or under 0.25 eV in r²SCAN. A nearly gapless cell's index can be a fifth from the others'.", "check_against_measurements": {"summary": "Against measurements on chalcogenide films and glasses, this method's mean error, and its root-mean-square error in a change, were: density 3% low and 4% (32 cases, and 1 with no value); Young's modulus 14% low and 20% (32 cases); index 7% high and 11% (18 cases); dielectric constant κ 4% high and 24% (8 cases, and 2 with no value); Tauc gap 22% low and 29% (27 cases). Over amorphous materials of all sorts, they were 1% high and 2% for 50 bond lengths, and 1% high and 13% for 53 coordination numbers. Between like materials the Tauc gap did no better than predicting no change. There were too few cases to judge dielectric constant κ. No formation energy or thermal conductivity was compared.", "properties": {"density": {"bar": "met", "least_change_taken_as_resolved": "10%"}, "Young's modulus": {"bar": "missed, with an error in a change of 20%, against a bar of 13% and 44% for predicting no change", "least_change_taken_as_resolved": "22%"}, "refractive index": {"bar": "missed, with an error in a change of 11%, against a bar of 3.5% and 22% for predicting no change", "least_change_taken_as_resolved": "13%"}, "mean bond length": {"bar": "missed, with an error in a change of 2.7% among films, against a bar of 2% and 22% for predicting no change", "least_change_taken_as_resolved": "4%"}, "mean coordination number": {"bar": "missed, with an error in a change of 13% (15% among films), against a bar of 10% and 69% for predicting no change", "least_change_taken_as_resolved": "17%"}}, "failed": {"Tauc gap, between like materials": "an error in a change of 29%, against a bar of 9% and 24% for predicting no change"}}, "atoms_in_the_cell": {"As": 38, "Ge": 32, "Te": 30}, "density_g_per_cm3": 5.25, "youngs_modulus_gpa": 32.557, "mean_coordination": 3.06, "mean_bond_length_angstrom": 2.567, "formation_energy_ev_per_atom": 0.075, "static_dielectric_constant": 19.874, "refractive_index": 4.409, "tauc_gap_ev": 0.577, "bulk_modulus_gpa": 22.276, "shear_modulus_gpa": 12.956, "electronic_dielectric_constant": 14.978, "hse06_gap_between_levels_at_gamma_ev": 0.743, "failures": [], "structure_from_the_learned_potential": {"cubic_cell_side_angstrom": 14.199, "positions_angstrom": {"As": [[1.389, 3.689, 5.019], [8.257, 11.505, 0.561], [0.357, 7.288, 13.787], [10.87, 7.991, 9.086], [4.245, 8.75, 6.352], [11.437, 10.418, 9.136], [2.117, 12.212, 6.373], [13.508, 10.178, 2.114], [5.862, 7.846, 4.731], [12.604, 8.795, 5.503], [10.043, 3.389, 2.168], [8.13, 6.097, 7.921], [10.851, 10.266, 4.563], [10.384, 4.13, 14.1], [1.09, 11.122, 13.103], [12.878, 0.603, 1.373], [1.009, 11.571, 9.618], [7.395, 2.159, 9.99], [5.779, 9.365, 8.234], [6.656, 0.502, 11.765], [10.51, 2.059, 12.56], [0.492, 12.118, 4.529], [0.374, 9.626, 4.256], [3.472, 11.784, 12.689], [0.902, 9.646, 11.153], [9.582, 8.04, 13.201], [12.681, 12.519, 5.947], [13.785, 3.964, 13.158], [1.345, 10.166, 7.643], [0.285, 1.579, 4.307], [7.892, 9.295, 1.621], [5.953, 8.971, 12.35], [9.418, 0.307, 13.85], [8.41, 8.24, 9.254], [0.607, 2.812, 8.98], [0.986, 3.596, 0.986], [12.013, 8.296, 1.435], [13.292, 2.784, 2.462]], "Ge": [[10.447, 1.084, 1.703], [3.328, 12.096, 10.196], [4.349, 1.218, 11.607], [12.684, 9.94, 11.206], [7.934, 4.181, 13.64], [12.818, 1.695, 13.375], [8.03, 7.488, 5.87], [6.549, 11.627, 12.723], [5.18, 13.76, 2.644], [3.427, 2.86, 3.875], [10.132, 0.772, 5.688], [1.165, 3.033, 11.415], [7.406, 1.716, 13.819], [2.343, 3.74, 7.384], [2.899, 14.12, 13.096], [9.763, 2.103, 9.126], [3.322, 8.503, 1.47], [9.994, 8.707, 2.868], [13.032, 4.466, 8.601], [13.105, 10.452, 7.247], [9.591, 10.523, 12.983], [6.456, 1.281, 7.762], [6.558, 9.902, 3.598], [0.718, 5.947, 1.609], [4.088, 11.024, 5.452], [1.137, 9.349, 0.623], [11.127, 14.133, 9.407], [4.954, 3.402, 7.338], [7.831, 7.555, 11.564], [4.763, 7.371, 13.948], [3.78, 2.82, 1.33], [12.485, 1.769, 5.794]], "Te": [[12.705, 6.244, 2.914], [6.25, 5.511, 1.026], [6.425, 1.927, 2.053], [13.985, 6.848, 8.994], [0.535, 0.424, 11.853], [7.271, 5.017, 11.267], [4.167, 10.651, 2.66], [2.258, 6.351, 7.747], [3.344, 0.446, 9.357], [2.668, 0.26, 1.443], [5.52, 5.813, 8.369], [9.453, 13.716, 3.532], [5.302, 11.932, 8.484], [12.019, 11.45, 13.205], [8.493, 11.415, 10.83], [12.134, 4.322, 6.174], [11.667, 7.486, 11.645], [3.694, 3.693, 11.729], [5.354, 4.259, 4.908], [9.227, 9.732, 6.557], [10.905, 4.349, 10.084], [9.578, 13.166, 7.481], [2.784, 6.565, 3.074], [8.65, 2.762, 6.698], [9.34, 6.406, 3.929], [3.979, 0.482, 4.872], [6.522, 12.065, 5.118], [4.248, 8.709, 10.339], [13.457, 0.21, 7.726], [2.571, 6.733, 12.517]]}}, "structure_relaxed_by_dft": {"cubic_cell_side_angstrom": 14.172, "positions_angstrom": {"As": [[1.483, 3.808, 4.954], [8.191, 11.426, 0.649], [0.088, 7.341, 13.778], [10.758, 8.038, 9.044], [4.079, 8.643, 6.302], [11.407, 10.474, 9.116], [2.147, 12.18, 6.346], [13.49, 10.154, 2.11], [5.735, 7.729, 4.736], [12.497, 8.807, 5.486], [9.827, 3.726, 1.607], [8.108, 6.071, 8.056], [10.695, 10.306, 4.605], [10.837, 4.005, 13.597], [1.215, 11.106, 13.071], [12.685, 0.741, 1.44], [1.083, 11.626, 9.606], [7.464, 2.352, 9.869], [5.698, 9.193, 8.178], [6.796, 0.561, 11.482], [10.544, 1.851, 12.351], [0.513, 12.099, 4.505], [0.35, 9.59, 4.264], [3.586, 11.784, 12.671], [0.955, 9.665, 11.101], [9.761, 8.151, 13.284], [12.665, 12.481, 5.887], [13.5, 3.985, 13.123], [1.348, 10.195, 7.64], [0.423, 1.667, 4.221], [7.87, 9.161, 1.594], [5.913, 9.071, 12.489], [9.388, 0.246, 13.798], [8.32, 8.249, 9.401], [0.729, 2.761, 8.918], [0.882, 3.638, 0.878], [11.88, 8.317, 1.501], [13.293, 2.891, 2.475]], "Ge": [[10.275, 1.27, 1.625], [3.45, 12.052, 10.154], [4.466, 1.258, 11.523], [12.707, 10.043, 11.185], [7.733, 4.01, 0.196], [12.828, 1.623, 13.297], [7.856, 7.444, 5.975], [6.641, 11.605, 12.652], [4.548, 13.53, 2.638], [3.588, 2.989, 3.862], [10.184, 0.818, 5.617], [1.236, 3.14, 11.376], [7.348, 1.602, 13.68], [2.421, 3.745, 7.337], [2.99, 14.143, 13.064], [9.825, 2.136, 9.08], [3.313, 8.233, 1.287], [9.882, 8.671, 2.966], [13.137, 4.433, 8.555], [13.068, 10.445, 7.236], [9.676, 10.627, 13.036], [6.6, 1.226, 7.729], [6.48, 9.791, 3.533], [0.524, 5.964, 1.582], [4.031, 10.914, 5.3], [1.157, 9.284, 0.607], [11.141, 14.06, 9.338], [4.997, 3.322, 7.413], [7.864, 7.671, 11.778], [4.616, 6.909, 13.665], [4.043, 3.0, 1.288], [12.572, 1.756, 5.718]], "Te": [[12.473, 6.188, 2.895], [5.847, 5.246, 1.563], [6.235, 1.398, 1.92], [13.957, 6.915, 8.576], [0.692, 0.448, 11.769], [7.627, 5.076, 11.929], [4.12, 10.466, 2.476], [2.502, 6.251, 8.211], [3.502, 0.417, 9.267], [2.279, 0.309, 1.353], [5.652, 5.559, 8.818], [9.377, 13.818, 3.465], [5.42, 11.811, 8.443], [12.065, 11.609, 13.184], [8.618, 11.355, 10.754], [12.231, 4.304, 6.127], [11.688, 7.553, 11.578], [3.829, 3.725, 11.654], [5.477, 4.358, 5.052], [9.131, 9.69, 6.613], [11.007, 4.362, 10.034], [9.537, 13.2, 7.412], [2.49, 6.628, 3.161], [8.756, 2.834, 6.642], [9.214, 6.367, 4.037], [3.95, 0.62, 4.961], [6.44, 12.051, 4.942], [4.293, 8.707, 10.454], [13.496, 0.188, 7.647], [2.086, 6.557, 12.337]]}}, "run_times": ["melt and quench on a learned NEP in LAMMPS, and an anneal on PET-MAD-S 1.6, 6 runs (100 atoms): 740 to 956 s each on 4 vCPUs (AMD EPYC, Intel Xeon).", "r²SCAN+rVV10 relaxation in VASP, 6 runs (100 atoms): 595 to 1,303 s each on 16 vCPUs (AMD EPYC, Intel Xeon).", "r²SCAN response to a field in VASP, with no result, 2 runs: 50 to 3,331 s each on 16 vCPUs (AMD EPYC, Intel Xeon).", "r²SCAN+rVV10 elastic constants in VASP, 6 runs (100 atoms): 600 to 1,079 s each on 16 vCPUs (AMD EPYC, Intel Xeon).", "HSE06 levels in VASP, 4 runs (100 atoms): 143 to 204 s each on 16 vCPUs (AMD EPYC, Intel Xeon).", "r²SCAN optical spectrum in VASP, 4 runs (100 atoms): 357 to 534 s each on 16 vCPUs (AMD EPYC, Intel Xeon).", "r²SCAN response to a field in VASP, 2 runs (100 atoms): 1,459 to 2,982 s each on 16 vCPUs (AMD EPYC, Intel Xeon).", "r²SCAN+rVV10 force constants in VASP, 2 runs (100 atoms): 435 to 467 s each on 16 vCPUs (AMD EPYC)."]}